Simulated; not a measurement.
{"formula": "Hf2CBi2", "space_group": "R-3m", "property": "electric field gradients and quadrupole couplings", "method": {"name": "r²SCAN+rVV10", "program": "dft", "known_error": "In our tests on 74 crystals, 83 quadrupole couplings of various elements lay typically 10% from the measured ones, and within 25% four times in five, though small ones can be far off."}, "notes": ["The gradients are for atoms at rest. Vzz is the tensor's principal value of largest size. A coupling is the size of eQVzz/h, for the isotope's tabulated quadrupole moment Q (Stone, IAEA, INDC(NDS)-0833, 2021, and for Bi arXiv:2503.19488). The gradients are calculated with harder PAW data than usual, which can change the gradients at elements other than Bi by about a tenth.", "Spin–orbit coupling is left out, which can move the gradients at and beside Hf and Bi. In our tests it moved some heavy elements' by next to nothing, and Bi's in Bi₂Se₃ by over half."], "caution": "Some of these results are doubtful; see the notes after them.", "values": {"sites": {"Hf": {"Vzz_1e21_V_per_m2": 5.01, "asymmetry": 0.0, "isotope": "177Hf", "quadrupole_coupling_size_MHz": 409, "highest_NQR_line_MHz": 87.6}, "C": {"Vzz_1e21_V_per_m2": -0.04, "asymmetry": 0.05}, "Bi": {"Vzz_1e21_V_per_m2": -81.7, "asymmetry": 0.0, "Vzz_axis": "along c", "isotope": "209Bi", "quadrupole_coupling_size_MHz": 834, "highest_NQR_line_MHz": 139}}}, "structure": {"cell": {"a": 3.372, "c": 33.491}, "sites": [["Hf", "6c", 0, 0, 0.3695], ["C", "3a", 0, 0, 0], ["Bi", "6c", 0, 0, 0.2232]], "relaxed_in": "r²SCAN+rVV10", "starting_structure": "a calculated one from the Alexandria database"}, "ground_state": {"method": "r²SCAN+rVV10", "program": "dft", "energy_above_hull_meV_per_atom": 0, "magnetic_order": "none"}, "notes_on_the_results": {"notes": ["By Löwdin's projections, Bi's p orbital along the axis of Vzz holds 1.34 electrons, and the two across it 0.95 each on average. These counts move charge from anions to cations, so they compare only between sites with like neighbours, and to about 0.03 electron. In our tests such counts followed large changes of a gradient, but not always those of about 10%.", "At Hf and C, a coarser mesh of k-points may change the gradient by up to a quarter, or by 0.04 × 10²¹ V/m² where it is small.", "The remaining notes are on the crystal's structure and ground state.", "The crystal's relaxation moved far from the starting structure.", "The crystal's relaxation began in space group C2/m with 5 atoms in the primitive cell, and ended within 0.03 Å of the higher symmetry of space group R-3m."]}, "run_times": {"this_property": ["r²SCAN+rVV10 single point with electric field gradients, 2 runs (5 atoms, 800 eV cutoff): 38 s (1,805 k-points) and 53 s (3,456 k-points) on 16 vCPUs (AMD EPYC).", "r²SCAN+rVV10 single point (5 atoms, 900 k-points): 13 s on 16 vCPUs (AMD EPYC).", "Together these used 28 vCPU-minutes."]}}